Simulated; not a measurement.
{"material": "amorphous SiO₂/largely crystalline HfO₂ with an oxide layer of Pr, at 10.9×10¹⁴ cations/cm²", "family": "thinner and thicker dipole layers between amorphous silica and largely crystalline hafnia", "design": {"dopant": "Pr", "codopant": null, "share": 50, "cations": 12}, "added_cations_1e14_per_cm2": {"Pr": 10.88}, "method": "Learned potentials made this structure. NEP89 quenched the two films, and PET-MAD relaxed them, and then, with every mass set to 25 u, melted the middle of the stack at 5000 K, held it at 3200 K for 4.5 ps, cooled it to 1400 K in 9 ps and then to 100 K, and relaxed it. r²SCAN in our DFT code at 500 eV (PAW, Γ point, dipole correction) then relaxed it for up to 12 steps, towards 0.12 eV/Å. Atoms tagged 0 stayed where the potentials put them, and those tagged 2 moved as one body. The undoped stacks' and crystalline oxides' values were calculated beforehand in our DFT code, with the same PAW files. A threshold shift is the vacuum step of a blank, which is the same stack with a layer of HfO₂, less this stack's. The learned potential is poor for open 4f shells, so it melted La in place of Pr, and only the DFT relaxation tells the two apart. There Pr is trivalent, with its 4f electrons held in the core, so their levels are left out of the gap. The blank's layer has as many cations as this one. What HSE06 adds to the blank is taken from a blank with eight. No cell was tested for whether bonds still join the silica to the hafnia.", "check_against_measurements": "At this dose the method failed its check. With La, Al and Y, mean shifts from the blank were 0.37 V off, where predicting no shift gives 0.29, though the three came out in the measured order. From the stack with no layer, which wasn't the check's zero, they were 0.20 V off. The measured values were interpolated or scaled from other doses, and the other elements and quantities are unchecked at this one. No measured shift was compared for Pr.", "limits": "There is no silicon channel, gate metal or fixed charge, and the layer was put at the interface by hand. The potentials have no explicit long-range electrostatics. PET-MAD's energies favour large dipoles more than r²SCAN's do, so it probably exaggerates differences between layers. The slab's free faces can set its gap. The melt's height is fixed by an assumed volume for each oxide, which the added thickness mostly repeats.", "note": "This is one small glass. Its step scatters from glass to glass by 0.6 to 1.2 V, depending on the layer, so only the mean of many is a prediction. A state's shares are as our DFT code divides it among the atoms, and another division would give other shares.", "caution": "Some of these results are doubtful; see the notes after them.", "zero_of_the_shifts": "The blank only adds HfO₂ to HfO₂, which should shift nothing, yet its vacuum step lies 0.41 ± 0.05 V from that of the stack with no layer, for an unknown cause. So the zero of these shifts is unsure by about that much, and those from the blank were mostly more negative than the measured ones.", "threshold_shift_of_all_cells_V": {"mean": -0.858, "standard_error": 0.08, "cells": 127, "mean_from_the_stack_with_no_layer": -0.445}, "r2SCAN": {"vacuum_step_hafnia_less_silica_eV": -1.124, "slab_gap_eV": 4.063, "highest_filled_state_shares": {"Si": 0.01, "O": 0.96, "Hf": 0.01, "Pr": 0.03}, "lowest_empty_state_shares": {"Si": 0.0, "O": 0.4, "Hf": 0.59, "Pr": 0.01}, "threshold_shift_V": -0.4, "largest_force_left_eV_per_angstrom": 0.152, "dopants": {"Pr": {"effective_coordination_number": 5.48, "oxygen_bond_angstrom": 2.413, "share_of_its_oxygens_on_Si": 0.42, "share_of_its_oxygens_on_Hf": 0.53}}, "Si_O_Si_bridges": 41, "oxygens_on_one_Si": 14, "O_O_bonds": 0}, "structure_from_the_learned_potentials": {"cell_angstrom": [10.5, 10.5, 31.0], "elements": "Si O O O O O O O O O Si Si O Si O O O O O Si O O Si Si Si O O Si O O O O O Si Si Si Si O O O Si O Si O O Si O Si O O O O O O O Si Si O O Si O Si Si O O Si O O O O O Si Hf Hf O Hf Hf O O O Hf O Hf O O O O O O O O O O O Hf Hf O O O O O O O O O O O Hf O O O Hf O Hf Hf O Hf O O Hf O Hf Hf O O Hf O O Hf O O Hf Hf O Hf O O O Hf O Hf O O Hf Pr Pr O O O Pr O O Pr Pr O O O O Pr O Pr Pr O O Pr O O O Pr O O O Pr Pr", "tags": "010010000000111110100001100110100011110101010110101010110010011000011110111212122212222222211122112221121221121212111212122211122111212111121221111111111111111111111111111111", "positions_angstrom": [[1.001, 0.464, 6.236], [0.814, 9.151, 9.988], [0.733, 9.462, 5.609], [10.414, 1.648, 5.894], [1.52, 7.267, 11.896], [9.079, 9.995, 8.573], [3.467, 5.588, 7.448], [7.79, 6.24, 5.248], [2.524, 7.428, 5.622], [0.857, 7.606, 7.56], [3.625, 1.691, 6.699], [9.263, 5.832, 5.83], [10.432, 3.752, 10.256], [8.121, 9.203, 16.318], [4.992, 3.135, 13.706], [7.04, 7.06, 12.041], [5.093, 8.733, 11.986], [1.061, 4.887, 7.797], [10.308, 9.177, 12.439], [0.24, 6.236, 8.19], [2.949, 3.075, 7.186], [9.174, 3.035, 7.927], [0.988, 7.881, 5.958], [9.54, 5.098, 10.48], [4.135, 3.436, 10.573], [4.939, 6.402, 5.299], [7.831, 2.153, 5.869], [9.748, 2.357, 10.702], [10.373, 6.305, 9.769], [4.55, 7.909, 7.38], [4.334, 10.322, 10.242], [6.599, 3.22, 7.927], [0.977, 0.293, 7.841], [2.572, 4.368, 8.06], [3.812, 2.15, 13.2], [0.099, 10.328, 9.114], [2.019, 6.572, 13.33], [7.346, 9.144, 10.469], [10.41, 6.859, 5.238], [4.995, 2.265, 9.79], [3.802, 6.824, 6.414], [8.162, 2.334, 10.159], [9.294, 2.764, 6.304], [8.109, 4.816, 9.67], [5.089, 1.95, 6.032], [6.279, 8.0, 11.034], [3.006, 4.091, 9.582], [7.906, 3.385, 8.904], [2.472, 9.649, 12.055], [3.947, 0.714, 7.933], [5.277, 9.166, 19.688], [9.305, 6.053, 7.454], [0.017, 1.07, 10.142], [6.349, 5.993, 7.409], [5.197, 4.462, 11.156], [4.04, 9.984, 11.773], [7.565, 9.588, 8.903], [6.233, 4.165, 5.473], [1.649, 5.004, 13.359], [6.339, 5.727, 5.803], [6.504, 0.295, 8.678], [5.004, 0.794, 9.143], [1.114, 8.818, 11.567], [2.498, 0.951, 5.788], [7.126, 8.416, 7.884], [6.422, 2.822, 6.34], [9.533, 4.225, 5.578], [3.596, 6.697, 13.681], [5.634, 7.307, 9.714], [3.282, 2.659, 11.738], [6.796, 8.534, 16.974], [5.906, 7.376, 8.115], [1.796, 2.622, 21.68], [8.87, 2.666, 21.664], [1.699, 4.794, 16.101], [8.813, 6.987, 25.334], [8.691, 8.35, 21.534], [1.809, 8.242, 23.749], [3.891, 7.039, 21.33], [1.813, 0.267, 23.944], [3.562, 9.654, 24.233], [5.312, 8.242, 23.751], [3.324, 5.352, 20.471], [0.065, 5.838, 25.757], [3.562, 3.031, 25.704], [8.812, 5.515, 23.948], [0.062, 8.277, 25.706], [5.31, 2.991, 23.748], [7.058, 3.03, 25.703], [7.062, 8.28, 25.709], [3.563, 0.59, 25.758], [0.078, 5.64, 18.23], [0.065, 4.107, 22.096], [0.09, 8.991, 22.013], [3.562, 4.402, 24.233], [0.062, 9.652, 24.236], [7.038, 1.728, 21.186], [7.999, 2.383, 14.484], [0.063, 3.029, 25.702], [7.061, 0.59, 25.762], [1.813, 2.992, 23.748], [1.515, 6.366, 20.84], [7.098, 4.134, 22.151], [3.563, 5.84, 25.76], [1.758, 3.814, 19.994], [8.811, 8.242, 23.751], [5.314, 0.266, 23.944], [0.642, 6.465, 16.418], [8.834, 3.92, 20.1], [5.311, 5.516, 23.944], [3.851, 5.684, 18.644], [7.062, 9.652, 24.238], [7.05, 6.043, 14.333], [1.814, 6.987, 25.331], [5.284, 8.505, 21.564], [8.808, 9.344, 19.825], [5.268, 2.697, 21.689], [8.811, 0.266, 23.948], [3.555, 9.466, 22.164], [5.313, 1.737, 25.331], [1.706, 8.054, 17.1], [8.812, 1.738, 25.333], [5.312, 6.987, 25.334], [7.06, 5.841, 25.758], [6.772, 7.09, 21.367], [2.0, 8.274, 21.535], [7.069, 9.527, 22.082], [0.063, 0.59, 25.758], [1.813, 1.739, 25.331], [3.501, 4.13, 22.144], [8.233, 0.264, 16.841], [0.03, 5.185, 20.159], [7.061, 4.403, 24.233], [6.77, 5.481, 18.667], [0.063, 4.403, 24.232], [5.009, 6.456, 16.211], [3.575, 1.733, 21.28], [6.606, 2.178, 18.211], [7.296, 5.376, 20.552], [1.815, 5.517, 23.941], [7.97, 2.364, 16.436], [3.558, 8.281, 25.703], [8.811, 2.991, 23.749], [5.491, 3.872, 18.104], [4.038, 7.984, 17.796], [0.381, 9.533, 18.452], [3.85, 3.276, 17.195], [4.411, 0.603, 12.898], [9.704, 2.339, 12.29], [5.441, 7.996, 14.482], [2.618, 2.096, 14.298], [2.099, 8.974, 19.742], [8.821, 0.452, 13.346], [6.964, 0.109, 19.253], [9.624, 5.748, 15.279], [4.003, 9.234, 15.749], [6.643, 3.975, 16.417], [9.201, 5.28, 12.034], [9.193, 7.153, 13.448], [5.274, 4.078, 20.233], [6.831, 4.452, 12.701], [7.597, 6.12, 16.586], [9.767, 3.031, 16.681], [0.031, 0.904, 14.54], [3.894, 4.698, 15.191], [9.435, 8.291, 16.72], [1.464, 0.693, 17.25], [0.062, 1.637, 21.274], [1.955, 10.199, 15.193], [7.946, 9.062, 14.678], [1.133, 7.394, 14.47], [9.105, 6.491, 20.728], [0.237, 3.367, 14.248], [1.544, 2.97, 17.626]]}, "structure_after_r2SCAN": {"cell_angstrom": [10.5, 10.5, 31.0], "elements": "Si O O O O O O O O O Si Si O Si O O O O O Si O O Si Si Si O O Si O O O O O Si Si Si Si O O O Si O Si O O Si O Si O O O O O O O Si Si O O Si O Si Si O O Si O O O O O Si Hf Hf O Hf Hf O O O Hf O Hf O O O O O O O O O O O Hf Hf O O O O O O O O O O O Hf O O O Hf O Hf Hf O Hf O O Hf O Hf Hf O O Hf O O Hf O O Hf Hf O Hf O O O Hf O Hf O O Hf Pr Pr O O O Pr O O Pr Pr O O O O Pr O Pr Pr O O Pr O O O Pr O O O Pr Pr", "tags": "010010000000111110100001100110100011110101010110101010110010011000011110111212122212222222211122112221121221121212111212122211122111212111121221111111111111111111111111111111", "positions_angstrom": [[1.001, 0.464, 6.236], [0.855, 9.081, 9.961], [0.733, 9.462, 5.609], [10.414, 1.648, 5.894], [1.718, 7.045, 11.79], [9.079, 9.995, 8.573], [3.467, 5.588, 7.448], [7.79, 6.24, 5.248], [2.524, 7.428, 5.622], [0.857, 7.606, 7.56], [3.625, 1.691, 6.699], [9.263, 5.832, 5.83], [10.415, 3.649, 10.269], [8.246, 8.816, 16.223], [5.164, 3.042, 13.499], [7.115, 6.945, 11.971], [5.161, 8.64, 12.017], [1.061, 4.887, 7.797], [10.35, 8.778, 12.363], [0.24, 6.236, 8.19], [2.949, 3.075, 7.186], [9.174, 3.035, 7.927], [0.988, 7.881, 5.958], [9.592, 5.042, 10.489], [4.107, 3.41, 10.522], [4.939, 6.402, 5.299], [7.831, 2.153, 5.869], [9.659, 2.291, 10.731], [10.394, 6.259, 9.771], [4.55, 7.909, 7.38], [4.392, 10.286, 10.262], [6.599, 3.22, 7.927], [0.977, 0.293, 7.841], [2.572, 4.368, 8.06], [3.947, 2.064, 13.09], [0.113, 10.279, 9.13], [2.1, 6.263, 13.22], [7.366, 9.122, 10.472], [10.41, 6.859, 5.238], [5.006, 2.27, 9.741], [3.802, 6.824, 6.414], [8.108, 2.298, 10.121], [9.294, 2.764, 6.304], [8.121, 4.793, 9.715], [5.089, 1.95, 6.032], [6.336, 7.943, 11.033], [2.936, 4.046, 9.581], [7.906, 3.385, 8.904], [2.51, 9.467, 12.007], [3.947, 0.714, 7.933], [5.317, 8.516, 19.546], [9.305, 6.053, 7.454], [-0.061, 0.964, 10.244], [6.349, 5.993, 7.409], [5.105, 4.522, 11.044], [4.068, 9.848, 11.762], [7.565, 9.588, 8.903], [6.233, 4.165, 5.473], [1.889, 4.668, 13.167], [6.339, 5.727, 5.803], [6.504, 0.295, 8.678], [5.004, 0.78, 9.145], [1.193, 8.567, 11.504], [2.498, 0.951, 5.788], [7.126, 8.416, 7.884], [6.422, 2.822, 6.34], [9.533, 4.225, 5.578], [3.64, 6.507, 13.7], [5.643, 7.296, 9.712], [3.333, 2.515, 11.657], [6.892, 8.21, 16.872], [5.906, 7.376, 8.115], [1.83, 1.923, 21.538], [8.892, 1.987, 21.506], [1.756, 4.425, 15.906], [8.846, 6.241, 25.196], [8.738, 7.713, 21.372], [1.842, 7.495, 23.611], [3.947, 6.408, 21.062], [1.845, -0.479, 23.806], [3.594, 8.907, 24.095], [5.344, 7.495, 23.613], [3.369, 4.682, 20.328], [0.098, 5.091, 25.619], [3.594, 2.284, 25.566], [8.845, 4.769, 23.81], [0.095, 7.531, 25.568], [5.343, 2.245, 23.61], [7.091, 2.283, 25.566], [7.094, 7.534, 25.571], [3.596, -0.156, 25.62], [0.209, 4.966, 18.134], [0.087, 3.411, 21.966], [0.116, 8.334, 21.924], [3.595, 3.656, 24.095], [0.095, 8.906, 24.098], [7.071, 1.052, 20.99], [7.924, 1.519, 14.604], [0.095, 2.283, 25.564], [7.094, -0.156, 25.624], [1.845, 2.246, 23.61], [1.552, 5.7, 20.775], [7.112, 3.432, 22.009], [3.595, 5.094, 25.622], [1.785, 3.16, 19.892], [8.844, 7.496, 23.613], [5.347, -0.48, 23.806], [0.606, 5.992, 16.33], [8.863, 3.277, 19.964], [5.344, 4.77, 23.806], [3.695, 5.0, 18.466], [7.094, 8.906, 24.1], [7.018, 5.867, 14.288], [1.846, 6.241, 25.193], [5.332, 7.84, 21.414], [8.9, 8.714, 19.67], [5.3, 2.021, 21.528], [8.844, -0.481, 23.81], [3.595, 8.762, 22.038], [5.345, 0.991, 25.193], [1.649, 7.513, 17.103], [8.844, 0.992, 25.195], [5.344, 6.241, 25.196], [7.093, 5.094, 25.62], [6.828, 6.424, 21.292], [2.015, 7.622, 21.385], [7.113, 8.858, 21.941], [0.095, -0.156, 25.62], [1.846, 0.993, 25.193], [3.541, 3.432, 22.01], [8.587, -0.265, 16.981], [0.066, 4.549, 20.07], [7.093, 3.657, 24.095], [6.728, 4.948, 18.604], [0.096, 3.657, 24.094], [5.095, 6.105, 16.222], [3.609, 1.049, 21.142], [6.642, 1.544, 18.048], [7.328, 4.73, 20.44], [1.847, 4.771, 23.803], [8.143, 1.858, 16.443], [3.591, 7.534, 25.565], [8.844, 2.245, 23.611], [5.575, 3.256, 17.934], [3.923, 7.452, 17.806], [0.419, 9.133, 18.242], [3.977, 2.767, 16.918], [4.386, 0.454, 12.925], [9.477, 2.308, 12.314], [5.457, 7.759, 14.533], [2.833, 2.096, 14.274], [2.05, 8.417, 19.645], [9.067, 0.145, 13.198], [7.017, -0.563, 19.051], [9.581, 5.219, 15.217], [4.028, 8.882, 15.893], [6.863, 3.497, 16.386], [9.267, 5.209, 12.038], [9.217, 6.946, 13.579], [5.276, 3.413, 20.068], [6.853, 4.513, 12.427], [7.538, 5.728, 16.545], [9.973, 2.544, 16.48], [0.393, 0.686, 14.249], [3.943, 4.418, 15.069], [9.452, 7.716, 16.483], [1.57, 0.392, 17.223], [0.083, 0.967, 21.108], [2.378, 10.37, 15.181], [8.028, 8.893, 14.594], [1.06, 6.88, 14.356], [9.134, 5.853, 20.58], [0.348, 3.146, 14.18], [1.664, 2.744, 17.537]]}, "notes_on_the_results": {"known_limit": "Where our DFT code holds a lanthanide's 4f shell in the core, it uses pslibrary's PAW files with an added f projector. That projector was set by agreement with VASP, so a repeat in VASP isn't wholly independent. "}, "run_times": ["melt and quench of 2 cells with the learned potential PET-MAD, 64 runs (174 atoms): 2,315 to 6,805 s each on 4 vCPUs (AMD EPYC, Intel Xeon).", "r²SCAN relaxation in our DFT code, 128 runs (174 atoms): 188 to 1,014 s each on 16 vCPUs (AMD EPYC, Intel Xeon).", "HSE06 single point in our DFT code, 4 runs (174 atoms): 614 to 946 s each on 16 vCPUs (AMD EPYC, Intel Xeon)."]}